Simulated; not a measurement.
{"step": "MoH2Cp2* + O* → MoH2(Cp)* + cyclo[CH(O)CHCHCHCH]*", "abbreviations": {"Cp": "cyclopentadienyl, C5H5"}, "face": "Mo(321)", "about": "Part of a network of reactions for the thermal atomic layer deposition of Mo on itself. The slab was cut from the crystal at rev-vdW-DF2's lattice (a = 3.149 Å), and is 8.2 Å thick, with its lowest 45% of atoms held. It has narrow (110) terraces, between close-packed steps. In rev-vdW-DF2's tests of this slab with Cl, CO and an adatom, a finer k-mesh than the energies' moved an energy of adsorption by up to 0.02 eV (0.9%), a wider cell (where the site was the same) by 0.010 eV (0.5%), and more held layers by 0.007 eV (0.4%), where the percentages are of those energies' mean size.", "method": "Plane-wave PAW DFT in our DFT code. rev-vdW-DF2 made the structures and vibrations, from starts that learned potentials proposed, and r²SCAN+rVV10, optB88-vdW and RPBE are single points on those structures. optB88-vdW is close kin to rev-vdW-DF2, so their agreement shows little, and RPBE has no dispersion, so it binds large fragments too weakly. A star marks what is adsorbed. Each fragment is alone in its cell on a clean face, where a film that grows is crowded and rough. Energies are electronic, with no zero-point energy unless they say so. The slab is Mo99, with its lowest 45 atoms held, in a cell of 1.67 nm² by 25 Å, with a dipole correction. Its k-mesh is 2×2 shifted for structures and 2×2 shifted for energies, which are extrapolated from a Gaussian smearing of 0.2 eV. Each energy had a search for lower electronic states. rev-vdW-DF2's also tested for a magnet, and the other methods have spin only where it found one. Wavenumbers are with the slab held still, so by the reduced mass the stretch of a bond to one of its atoms is too low, by up to about half where that atom is much the lighter. Reactants and products are each at their lowest found, and apart, from runs that aren't among those timed here. For a metal complex that any cycle doses, a whole silane, H2, O2, O3 and N2O, that is only among the forms in which it lands from the gas. Atoms count as bonded within 1.22 times the sum of their covalent radii plus 0.1 Å, and hollows of different stacking aren't told apart.", "search": "The learned potential PET-MAD began 64 scans, and refined the lowest. Another learned potential climbed from 32 copies of the lowest tops. DFT tried 1 of the lowest paths, and a lower one may exist. Moves between sites and conformers are taken to be faster than the step. One calculator jumped between all these structures, which is the likely cause of any warning on its trajectory's energy.", "known_errors": ["Against 15 barriers of small molecules on Ru, Rh, Ir and NiAl, derived from measurements (three are those of functionals that match molecular beams, one of them RPBE), the mean absolute error was 0.41 eV (46% of the mean size) in rev-vdW-DF2, 0.50 (55%) in r²SCAN+rVV10, 0.35 (39%) in optB88-vdW and 0.16 (18%) in RPBE. On average rev-vdW-DF2 put the 7 from the gas 0.56 eV (77%) too low, the 5 splittings on the surface 0.29 eV (31%) too low and the 3 recombinations 0.28 eV (22%) too high. In rev-vdW-DF2, 29 differences between them of over 0.2 eV (0.87 on average) were 58% off, and 86% had the right sign. So rev-vdW-DF2 missed our pass mark (0.2 eV and 25%, with differences under 50% off and 85% right in sign). RPBE met it. Trends between faces are barely tested. No measured case had a halogen, a precursor or a large ligand, or was on Mo or a silicide.", "In all 26 whole reactions that were checked against tabulated enthalpies (of metal halides, carbonyls and RuO₄), all four methods put the way from the gaseous precursor to the film too far uphill, by a mean 1.6 to 1.9 eV a molecule (47% to 57% of the mean size). Their spread doesn't show this error, and how it's shared among the steps is unknown.", "A random 162 steps were searched again on PET-MAD alone, about three times as hard and from another seed. In rev-vdW-DF2 its top was over 0.1 eV lower (about 14% of a typical barrier) in 24, and that much higher in 11. Only 10 of the lower ones were converged saddles that lead to the products, and those were at most 0.5 eV lower.", "As a test of the program alone, VASP made r²SCAN+rVV10 single points on the same structures for 1099 steps of smaller fragments without spin. Its barriers differed from our DFT code's by a mean 0.004 eV (0.6% of their mean size), and by at most 0.03."], "outcome": "On the lowest proposed path DFT couldn't converge this step's saddle, so the barrier is only an estimate, which may be too high or too low. The top is no stationary point: DFT relaxed it with its reacting coordinates held where PET-MAD's path was highest, and with springs on any other bond within the adsorbate that was about to part. ", "reaction_energy_eV": {"rev-vdW-DF2": 0.18, "r²SCAN+rVV10": 0.16, "optB88-vdW": 0.38, "RPBE": 0.56, "range": "0.40 eV, 125% of their mean size (0.22 eV without RPBE)", "signs": "agree"}, "in_rev-vdW-DF2": {"apart": {"MoH2Cp2*": "Mo to 6 Mo; C to 1 Mo (×3); C to 3 Mo (×2); C to 2 Mo; H to 1 Mo (×2)", "O*": "O to 3 Mo", "MoH2(Cp)*": "Mo to 6 Mo; C to 1 Mo (×2); C to 3 Mo (×2); H to 1 Mo (×3); H to 2 Mo", "cyclo[CH(O)CHCHCHCH]*": "O to 2 Mo; C to 1 Mo (×2); C to 2 Mo (×3)"}, "at_the_top": {"bonds_to_the_slab_Å": {"Mo1–Mo(s)": [2.54, 2.56, 2.84, 2.86, 3.06, 3.1], "C2–Mo(s)": [2.29], "C8–Mo(s)": [2.48], "C10–Mo(s)": [2.34, 2.44, 2.6], "H11–Mo(s)": [2.1], "C12–Mo(s)": [2.31, 2.42], "C14–Mo(s)": [2.4, 2.5, 2.66], "C16–Mo(s)": [2.3], "C18–Mo(s)": [2.56], "C20–Mo(s)": [2.62], "H22–Mo(s)": [1.92, 2.05], "H23–Mo(s)": [1.95, 2.0], "O24–Mo(s)": [2.15, 2.23, 2.24]}, "own_bonds_Å": {"Mo1–C4": 2.56, "C2–C4": 1.45, "Mo1–C6": 2.28, "C4–C6": 1.41, "Mo1–C8": 2.67, "C6–C8": 1.44, "C2–C10": 1.49, "C8–C10": 1.49, "C12–C14": 1.52, "C14–C16": 1.46, "C16–C18": 1.41, "C12–C20": 1.59, "C18–C20": 1.5, "Mo1–H22": 1.98, "Mo1–H23": 2.04, "C20–O24": 1.42}, "bader_charge_e": -2.86, "bader_charges_e": {"Mo1": 0.43, "C2": -0.23, "C4": -0.12, "C6": -0.19, "C8": -0.19, "C10": -0.35, "C12": -0.37, "C14": -0.35, "C16": -0.16, "C18": -0.17, "C20": 0.5, "O24": -1.17}, "work_function_eV": {"clean": 4.46, "with_it": 3.76}, "d_band_centre_of_the_bonded_atoms_when_clean_eV": -0.19, "largest_move_of_a_slab_atom_Å": 0.33, "wavenumbers_cm-1": "68i 85 93 112 118 128 142 146 165 175 189 209 278 308 318 347 417 435 475 507 525 571 596 650 667 679 694 728 749 754 770 774 778 800 830 832 860 862 871 880 888 957 977 990 996 1011 1021 1031 1040 1052 1105 1123 1137 1206 1215 1222 1273 1275 1312 1325 1377 1381 2555 2866 2900 2960 2964 3037 3062 3075 3096 3130"}}, "notes": ["Whatever has over nine atoms other than H is in a wider cell than the rest. Each energy is taken against its own cell's clean slab."], "notes_on_the_results": {"doubts": ["MoH2Cp2* has a ring that lies on the slab, and holds its Mo by only one carbon, so it's well on the way to splitting."]}, "run_times": ["a search for a fragment's poses with the learned potential PET-MAD (122 atoms): 1,407 s on 16 vCPUs (AMD EPYC).", "a search for a step's saddles with the learned potential PET-MAD (123 atoms): 5,199 s on 16 vCPUs (AMD EPYC).", "rev-vdW-DF2 search for a saddle and its ends in our DFT code, with the learned potential PET-MAD choosing the steps (123 atoms): 1,756 s on 16 vCPUs (AMD EPYC).", "rev-vdW-DF2 relaxation of a slab in our DFT code (99 atoms): 82 s on 16 vCPUs (AMD EPYC).", "rev-vdW-DF2 single point on a slab in our DFT code, with a search for lower electronic states, 3 runs (99 to 123 atoms): 57 to 800 s each on 16 vCPUs (AMD EPYC).", "r²SCAN+rVV10 single point on a slab in our DFT code, with a search for lower electronic states, 2 runs (99 to 123 atoms): 197 to 254 s each on 16 vCPUs (AMD EPYC).", "optB88-vdW single point on a slab in our DFT code, with a search for lower electronic states, 2 runs (99 to 123 atoms): 90 to 261 s each on 16 vCPUs (AMD EPYC, Intel Xeon).", "RPBE single point on a slab in our DFT code, with a search for lower electronic states, 2 runs (99 to 123 atoms): 51 to 53 s each on 16 vCPUs (AMD EPYC).", "searches for saddles and their ends with a learned potential, and not DFT (123 atoms): 40 s on one shared H100.", "rev-vdW-DF2 force constants of an adsorbate by finite differences in our DFT code, 4 runs (123 atoms): 1,226 to 3,221 s each on 16 vCPUs (AMD EPYC, Intel Xeon)."]}